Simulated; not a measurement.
{"formula": "MgRh5", "space_group": "Cmmm", "property": "optical response and colour of a metal", "method": {"name": "r²SCAN", "program": "dft", "known_error": "In our tests on 21 metals, its reflectance near 633 nm missed the measured one by 4 percentage points in the median, but by 19 to 28 in copper, TiN and AuAl₂, and in an earlier test by 38 in VN."}, "notes": ["The spectrum is that of independent particles, without local fields or spin–orbit coupling. The free electrons' damping isn't calculated, but taken as 0.1 eV. The transitions between bands are smeared by 0.1 eV, and their lifetimes, which would smooth peaks and dips, are left out.", "A reflectance is a flat surface's at normal incidence, and the colour is that of its mirror reflection in daylight. They and ε are means over polarisations. The film is free-standing and has that mean ε, and the sunlight is AM1.5G. The sphere is far smaller than the wavelength, and a value for a range is a mean over photon energy.", "The lowest plasmon is taken as the first energy at which ε₁ rises through zero with an ε₂ under 2, or under 5 if that zero is sharp. The strongest peak of energy loss can lie far higher. Over 8 eV ε₁ often grazes zero, so the plasmon can be many eV wide, and another zero could have counted. Its energy hasn't been tested against measurement."], "values": {"unscreened_plasma_energy_of_free_electrons_eV": 4.71, "least_unscreened_plasma_energy_over_polarisations_eV": 3.51, "polarisation_of_plasmon_and_onset": "along c", "lowest_plasmon_eV": 8.22, "interband_onset_eV": null, "reflectance_percent": {"450 nm": 74, "550 nm": 75, "633 nm": 74, "650 nm": 75}, "permittivity_at_633_nm": {"ε1": -21, "ε2": 31}, "interband_ε2": {"0.5 eV": 171, "0.75 eV": 122, "1 eV": 86, "1.25 eV": 66, "1.5 eV": 48, "2 eV": 31, "3 eV": 15, "5 eV": 4.9}, "plasmonic_quality_−ε1/ε2_at_633_nm": 0.67, "colour_CIELAB": {"L*": 89, "a*": 0, "b*": 1, "C*": 1}, "sunlight_absorbed_by_an_opaque_piece_percent": 23, "daylight_through_a_10_nm_film_percent": 12, "width_of_hyperbolic_range_eV": 0.0, "absorption_of_a_small_sphere_in_water_um2_per_um3": {"400 to 700 nm": 8.4, "700 to 1350 nm": 2.1}, "mean_interband_ε2_from_800_to_2500_nm": 92}, "structure": {"cell": {"a": 3.816, "b": 11.657, "c": 3.797}, "sites": [["Mg", "2a", 0, 0, 0], ["Rh", "2c", 0.5, 0, 0.5], ["Rh", "4i", 0, 0.3287, 0], ["Rh", "4j", 0, 0.1691, 0.5]], "relaxed_in": "r²SCAN", "starting_structure": "a calculated one from the Alexandria database"}, "ground_state": {"method": "r²SCAN", "program": "dft", "energy_above_hull_meV_per_atom": 64, "magnetic_order": "none"}, "notes_on_the_results": {"notes": ["The free electrons' plasma energy is 4.71 eV (5.1 along a, 3.5 along b and 5.3 along c). The plasmon is given for light polarised along c, where the crystal conducts best. With the transitions between bands, the lowest plasmon lies at 8.22 eV, where that polarisation's ε₁ rises through zero and ε₂, with the free electrons' part, is 1.8.", "For light polarised along c, the ε₂ of the transitions between bands is already over 1 at 0.3 eV, the lowest energy that is looked at, so no onset is given. A clear window, in which it stays under 1 just above the plasmon, is looked for only where the plasmon lies under 5 eV.", "At 633 nm, depending on the polarisation, it reflects 79% along a, 69% along b and 74% along c, a contrast of 9 points by the unrounded values.", "The absorption of a small sphere of it in water has no strong, clear peak between 0.5 and 5 eV, but rises to 104 μm² per μm³ by 5 eV. The sphere's plasmon needs ε₁ near −3.5 and a small ε₂."]}, "run_times": {"this_property": ["r²SCAN single point with independent-particle optics (6 atoms, 672 k-points, 336-point k-mesh for the optics, 102 bands, k·p interpolation between the k-points): 1.9 min on 4 vCPUs (Intel Xeon)."]}}